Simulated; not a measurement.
{"formula": "Tl2Cu2ThTe4", "space_group": "C2/m", "property": "electric field gradients and quadrupole couplings", "method": {"name": "r²SCAN+rVV10", "program": "dft", "known_error": "In our tests on 74 crystals, 83 quadrupole couplings of various elements lay typically 10% from the measured ones, and within 25% four times in five, though small ones can be far off."}, "notes": ["The gradients are for atoms at rest. Vzz is the tensor's principal value of largest size. A coupling is the size of eQVzz/h, for the isotope's tabulated quadrupole moment Q (Stone, IAEA, INDC(NDS)-0833, 2021). A site's number counts its element's sites in the structure's order.", "Spin–orbit coupling is left out, which can move the gradients at and beside Tl, Th and Te. In our tests it moved some heavy elements' by next to nothing, and Bi's in Bi₂Se₃ by over half.", "We haven't compared a gradient at Tl and Th with measurement, so the known error doesn't cover it.", "The remaining notes are on the crystal's structure and ground state.", "r²SCAN+rVV10 puts Cu's and Ag's filled d levels too high, so such a compound's gap is typically 0.6 to 1.1 eV too narrow, and can close."], "caution": "Some of these results are doubtful; see the notes after them.", "values": {"sites": {"Tl": {"Vzz_1e21_V_per_m2": 2.75, "asymmetry": 0.86}, "Cu": {"Vzz_1e21_V_per_m2": 1.23, "asymmetry": 0.26, "Vzz_axis": "at 25° to its shortest bond (to Te)", "isotope": "63Cu", "quadrupole_coupling_size_MHz": 6.56, "highest_NQR_line_MHz": 3.32}, "Th": {"Vzz_1e21_V_per_m2": 4.23, "asymmetry": 0.67, "isotope": "229Th", "quadrupole_coupling_size_MHz": 318, "highest_NQR_line_MHz": 88.9}, "Te1": {"Vzz_1e21_V_per_m2": -14.0, "asymmetry": 0.28}, "Te2": {"Vzz_1e21_V_per_m2": 12.8, "asymmetry": 0.04}}}, "structure": {"cell": {"a": 15.745, "b": 4.329, "c": 8.372, "beta": 109.65}, "sites": [["Tl", "4i", 0.1382, 0, 0.5631], ["Cu", "4i", 0.3147, 0, 0.0034], ["Th", "2a", 0, 0, 0], ["Te", "4i", 0.2071, 0, 0.1919], ["Te", "4i", 0.4738, 0, 0.2468]], "relaxed_in": "r²SCAN+rVV10", "starting_structure": "a calculated one from the Alexandria database"}, "ground_state": {"method": "r²SCAN+rVV10", "program": "dft", "energy_above_hull_meV_per_atom": 15, "magnetic_order": "none"}, "notes_on_the_results": {"notes": ["By Löwdin's projections, Cu's d orbitals hold 9.82 electrons, and dxy + dx²−y² − (dxz + dyz)/2 − dz² is +0.02, with z along the axis of Vzz. These counts move charge from anions to cations, so they compare only between sites with like neighbours, and to about 0.03 electron. A positive imbalance makes Vzz more positive, but uneven p orbitals, which aren't counted, often outweigh it.", "Where the asymmetry is near 1, Vzz's sign and axis say little."]}, "run_times": {"this_property": ["r²SCAN+rVV10 single point with electric field gradients (9 atoms, 144 k-points): 20 s on 4 vCPUs (AMD EPYC).", "r²SCAN+rVV10 single point (9 atoms, 144 k-points): 26 s on 4 vCPUs (AMD EPYC).", "Together these used 3.1 vCPU-minutes."]}}